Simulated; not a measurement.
{"formula": "BaCaFeF7", "space_group": "P2/c", "property": "band gap", "method": {"name": "HSE06, without phonons or spin–orbit coupling", "program": "dft", "known_error": "In our tests on 44 magnetic insulators of 3d metals, HSE06 missed the measured gap, mostly an edge of absorption, by 0.7 eV on average, and was usually too wide."}, "notes": ["Excitations within a partly filled d shell can absorb light far below this gap.", "The remaining notes are on the crystal's structure and ground state.", "r²SCAN+U can choose the wrong magnetic order, or give one to a crystal that really has none."], "structure": {"cell": {"a": 5.428, "b": 5.435, "c": 19.715, "beta": 103.71}, "sites": [["Ba", "4g", 0.1785, 0.2398, 0.4309], ["Ca", "2e", 0, 0.6798, 0.25], ["Ca", "2f", 0.5, 0.2099, 0.25], ["Fe", "4g", 0.3244, 0.2265, 0.6193], ["F", "4g", 0.0035, 0.2846, 0.9439], ["F", "4g", 0.1496, 0.0207, 0.6777], ["F", "4g", 0.24, 0.3795, 0.3102], ["F", "4g", 0.2474, 0.4971, 0.6756], ["F", "4g", 0.3412, 0.0631, 0.0632], ["F", "4g", 0.3696, 0.1218, 0.8146], ["F", "4g", 0.4778, 0.4061, 0.5596]], "relaxed_in": "r²SCAN+U (U = 2.5 eV on Fe)", "starting_structure": "a guess, made by putting other elements into another crystal's structure, and relaxing or resizing it with learned potentials"}, "values": {"band_gap_eV": 5.27, "gap_type": "direct", "valence_top_at": "Γ", "conduction_bottom_at": "Γ", "least_direct_gap_eV": 5.27, "sizes_of_the_largest_moments_within_atomic_spheres_μB": {"Fe": 4.05, "F": 0.12}}, "ground_state": {"method": "r²SCAN+U", "program": "dft", "energy_above_hull_meV_per_atom": 3, "band_gap_eV": 3.92, "magnetic_order": "antiferromagnetic"}, "run_times": {"this_property": ["HSE06 single point with band energies (40 atoms, 12 k-points, bands at 6 k-points, spin-polarised): 65 s on 32 vCPUs (AMD EPYC)."]}}